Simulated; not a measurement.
{"property": "how strain changes a hop's barrier", "host": "zircon-type HfSiO4", "formula": "HfSiO4", "defect": "an interstitial Pt", "symbol": "Pt_i", "method": "Plane-wave PAW DFT, in a supercell of 180 sites with one k-point away from Γ, Gaussian smearing of 0.01 eV and no symmetry, at 0 K and without vibrations, dispersion or spin–orbit coupling. The starts are the lowest form and the highest saddle of the lowest path for long-range travel that a search with elastic bands had found in r²SCAN, without strain and with an older build. r²SCAN relaxed the atoms to 0.005 eV/Å without strain, and to 0.01 at each strain of the series. The saddle, to twice those forces, came from a minimum-mode search that tested its curvature and order once but not its ends, and was mostly followed by relaxations across that mode and our own Newton steps along it. HSE06 and PBEsol each moved the atoms again, without strain. Each method has its own lattice and elastic constants, and its cutoff's middle is 570 eV in r²SCAN, 510 eV in HSE06 and 510 eV in PBEsol. Each relaxed cell was searched for lower electronic states. A strained one starts from the unstrained structure and magnetic order, so another form may come lower under strain. Dipoles come from the stress less the perfect supercell's, averaged over the defect's own symmetry.", "known_error": "This kind missed its check against measurements. The main methods missed five measured migration volumes, all small, by 93% of their mean size on average. Only one was in a host with a gap, germanium, where r²SCAN has the right sign but over twice the size. No saddle's anisotropy was checked. A migration volume can depend on the supercell's size, mostly in oxides and Ge. In r²SCAN a larger supercell changed 13 of 77 migration volumes by over 10% and 0.5 Å³, with a median of 19% among those. Ten of them were among the 32 in oxides, and two among the five in Ge.", "definitions": "Strain and stress are positive in tension. The conventional cell's a lies along x and its b in the plane of x and y, and tensors are listed as xx, yy, zz, yz, xz and xy. The elastic dipole is minus the formation energy's slope in the strain, with the atoms' chemical potentials fixed. The relaxation volume is that energy's slope in the pressure, where 1 Å³ is 6.24 meV/GPa. It's the crystal's change of volume at a fixed number of sites. An atom's listed neighbours are only its nearest, and may leave out bonds that are over about a tenth longer. The barrier is the saddle's energy over the lowest form's, which needn't lie beside it, and leaves out the defect's formation. The migration dipole is the saddle's less the mean over the lowest form's orientations, and a positive migration volume means that pressure raises the barrier. Under biaxial strain the crystal is a film on the named plane with a free face, and under uniaxial stress a bar along the named direction with free sides, both by linear elasticity. Slopes are for the printed orientation under each equivalent plane or direction. The series takes at each sign the one that lowers the energy most, as if the defect could turn, and does so for the form and the saddle separately, so it gives the easiest copy of this hop, which needn't be enough for long-range travel. The barrier's slopes hold only while a strain splits the lowest form's orientations by less than kT.", "notes": ["This charge needn't be the stable one at a given Fermi level.", "Without strain, one such path runs only along one line, or any equivalent one, and the search found none as low that spreads further."], "host_crystal": {"space_group": "I4_1/amd", "a_b_c_Å": {"r²SCAN": [6.581, 6.581, 5.971], "HSE06": [6.591, 6.591, 5.958], "PBEsol": [6.582, 6.582, 5.965]}, "volume_per_atom_Å3": {"r²SCAN": 10.78, "HSE06": 10.78, "PBEsol": 10.77}, "bulk_modulus_GPa": {"r²SCAN": 235, "HSE06": 231, "PBEsol": 226}, "elastic_constants_in_r²SCAN_GPa": {"C11": 448, "C12": 69, "C13": 156, "C33": 501, "C44": 117, "C66": 53}, "band_gap_eV": {"r²SCAN": 5.99, "HSE06": 7.24, "PBEsol": 5.37}, "gap_under_pressure_meV_per_GPa": {"r²SCAN": 24.8, "HSE06": 24.6, "PBEsol": 22.8}}, "lowest_form": {"charge": 0, "net_spin_μB": 0, "structure_in_r²SCAN": {"point_group_within_0.1_Å": "2", "in_words": "One Pt lies between the sites, with 2 O at 2.00 to 2.01 Å, 2 Si at 2.34 to 2.36 Å and 2 Hf at 2.75 to 2.77 Å. The host's other largest moves are O by 0.41 Å, O by 0.41 Å, O by 0.34 Å and O by 0.32 Å.", "nearest_atoms_Å": ["Pt 0.00 0.00 0.00", "O 1.97 -0.18 0.30", "O -1.98 -0.18 -0.30", "Si 1.62 -1.48 -0.82", "Si -1.64 -1.49 0.81", "O 0.48 -1.74 -2.00", "O -0.51 -1.74 1.99", "Hf 1.69 2.04 0.77", "Hf -1.70 2.04 -0.78"]}, "Bader_charges_and_volumes_in_r²SCAN": "Pt -0.31 e and 18.1 Å³; the perfect host's Hf +2.81 e and 9.4 Å³; the perfect host's O -1.53 e and 13.1 Å³; the perfect host's Si +3.32 e and 2.8 Å³", "elastic_dipole_eV": {"r²SCAN": [11.8, 22.3, 17.2, 0.0, -0.6, 0.0], "HSE06": [11.8, 22.0, 16.9, 0.0, -0.8, 0.0], "PBEsol": [10.6, 20.3, 16.1, 0.0, -0.6, 0.0]}, "relaxation_volume_Å3": {"r²SCAN": 11.7, "HSE06": 11.7, "PBEsol": 11.0}}, "saddle": {"charge": 0, "net_spin_μB": 0, "structure_in_r²SCAN": {"point_group_within_0.1_Å": "1", "in_words": "One Pt lies between the sites, with 1 O at 2.02 Å, 3 O at 2.24 to 2.41 Å, 1 Si at 2.35 Å, 1 Si at 2.56 Å and 2 Hf at 2.59 Å. One O has 1 Si at 1.69 Å, 1 Pt at 2.02 Å and 1 Hf at 2.22 Å, and lies 0.68 Å from a site of O, which in the perfect crystal has 3 neighbours at a mean 2.00 Å. The host's other largest moves are O by 0.38 Å.", "nearest_atoms_Å": ["O -0.97 -0.04 0.28", "Pt 0.97 0.04 -0.28", "Si -0.43 1.34 1.09", "Hf -0.49 -2.10 -0.41", "O 1.89 1.63 -1.56", "O 3.12 0.14 0.58", "O 1.71 -2.18 -0.87", "Si 3.10 1.46 -0.44", "Hf -0.44 1.39 -2.00"]}, "Bader_charges_and_volumes_in_r²SCAN": "Pt -0.17 e and 17.0 Å³; O -1.33 e and 11.2 Å³", "elastic_dipole_eV": {"r²SCAN": [20.8, 20.6, 17.6, -0.3, -1.4, 2.7], "HSE06": [21.0, 19.6, 16.9, -0.3, -1.2, 2.7], "PBEsol": [18.3, 18.0, 15.7, -0.4, -0.5, 2.6]}, "relaxation_volume_Å3": {"r²SCAN": 13.6, "HSE06": 13.6, "PBEsol": 12.5}}, "hop": {"largest_moves_between_its_ends": "Pt by (-0.3, 0.3, -0.8) Å", "barrier_eV": {"r²SCAN": 0.81, "HSE06": 0.76, "PBEsol": 0.89}, "migration_dipole_eV": {"r²SCAN": [3.7, 3.5, 0.3, -0.3, -1.4, 2.7], "HSE06": [4.0, 2.7, 0.0, -0.3, -1.2, 2.7], "PBEsol": [2.9, 2.6, -0.4, -0.4, -0.5, 2.6]}, "migration_volume_Å3": {"r²SCAN": 2.0, "HSE06": 1.8, "PBEsol": 1.4}, "slopes_of_the_barrier": {"meV_per_%_of_biaxial_strain": {"(0 0 1)": {"r²SCAN": -71, "HSE06": -67, "PBEsol": -57}}, "meV_per_%_of_strain_under_uniaxial_stress": {"[1 0 0]": {"r²SCAN": -35, "HSE06": -39, "PBEsol": -29}, "[0 1 0]": {"r²SCAN": -32, "HSE06": -25, "PBEsol": -25}}}, "classical_rates_with_an_assumed_prefactor_of_1e13_per_s": {"at_400_°C": {"log10_of_hops_per_s": {"r²SCAN": 6.9, "HSE06": 7.3, "PBEsol": 6.3}, "factor_at_1_GPa_of_pressure": {"r²SCAN": 0.81, "HSE06": 0.82, "PBEsol": 0.86}, "range_of_the_methods_in_decades": 0.9}}}, "agreement_of_the_methods": "Each of the defect's volumes and slopes has 3 methods. Of the 6 that aren't close to zero, they agree on every sign, and their range is a median 21% of the largest size.", "series_in_r²SCAN": {"hydrostatic_pressure": {"volume_change_%": [-1.5, 0.0, 1.5], "pressure_GPa": [3.67, 0.0, -3.39], "lowest_form": {"change_in_formation_energy_meV": [258, 0, -254], "mean_distance_from_Pt_to_its_2_nearest_O_Å": [2.002, 2.005, 2.007]}, "saddle": {"change_in_formation_energy_meV": [301, 0, -299], "mean_distance_from_Pt_to_its_2_nearest_O_Å": [2.127, 2.131, 2.134]}, "barrier_eV": [0.854, 0.811, 0.767]}, "biaxial_strain_on_(0 0 1)": {"strain_%": [-2.0, -1.0, 0.0, 1.0, 2.0], "stress_GPa": [-9.27, -4.41, 0.0, 3.98, 7.53], "volume_change_per_unit_strain": 1.38, "lowest_form": {"change_in_formation_energy_meV": [479, 237, 0, -230, -472], "mean_distance_from_Pt_to_its_2_nearest_O_Å": [1.994, 1.999, 2.005, 2.01, 2.022]}, "saddle": {"change_in_formation_energy_meV": [594, 301, 0, -310, -640], "mean_distance_from_Pt_to_its_2_nearest_O_Å": [2.129, 2.13, 2.131, 2.127, 2.12]}, "barrier_eV": [0.926, 0.875, 0.811, 0.731, 0.643]}, "uniaxial_stress_along_[1 0 0]_unless_another_is_named": {"strain_%": [-1.0, 0.0, 1.0], "stress_GPa": [-4.13, 0.0, 3.83], "volume_change_per_unit_strain": 0.65, "lowest_form": {"direction": ["[1 0 0]", null, "[0 1 0]"], "change_in_formation_energy_meV": [56, 0, -167], "mean_distance_from_Pt_to_its_2_nearest_O_Å": [2.001, 2.005, 2.005]}, "saddle": {"direction": ["[0 1 0]", null, "[1 0 0]"], "change_in_formation_energy_meV": [143, 0, -162], "mean_distance_from_Pt_to_its_2_nearest_O_Å": [2.129, 2.131, 2.122]}, "barrier_eV": [0.898, 0.811, 0.816]}}, "run_times": ["r²SCAN relaxation and search for lower states of the perfect supercell, in the DFT code (180 atoms): 201 s on 16 vCPUs (AMD EPYC).", "r²SCAN relaxation and search for lower states, in the DFT code (181 atoms): 417 s on 16 vCPUs (AMD EPYC 9755).", "r²SCAN relaxations and searches for lower states under strain of the perfect supercell, in the DFT code, 4 runs (180 atoms): 239 to 641 s each on 16 vCPUs (AMD EPYC).", "r²SCAN relaxations and searches for lower states under strain, in the DFT code (181 atoms): 2,281 s on 16 vCPUs (AMD EPYC 9755).", "r²SCAN saddle search and search for lower states, in the DFT code (181 atoms): 1,296 s on 16 vCPUs (AMD EPYC 9755).", "r²SCAN saddle searches and searches for lower states under strain, in the DFT code (181 atoms): 5,144 s on 16 vCPUs (AMD EPYC 9755).", "HSE06 relaxation and search for lower states of the perfect supercell, in the DFT code (180 atoms): 38 s on one H200.", "HSE06 relaxation and search for lower states, in the DFT code (181 atoms): 44 s on one H100.", "HSE06 saddle search and search for lower states, in the DFT code (181 atoms): 60 s on one H100.", "PBEsol relaxation and search for lower states of the perfect supercell, in the DFT code (180 atoms): 111 s on 8 vCPUs (AMD EPYC).", "PBEsol relaxation and search for lower states, in the DFT code (181 atoms): 243 s on 8 vCPUs (AMD EPYC 9755).", "PBEsol saddle search and search for lower states, in the DFT code (181 atoms): 526 s on 8 vCPUs (AMD EPYC 9755)."]}